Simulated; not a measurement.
{"formula": "AgTa(PO4)2", "space_group": "C2/m", "property": "infrared spectrum", "method": {"name": "r²SCAN, from the harmonic vibrations at Γ and the Born charges", "program": "dft", "known_error": "In our tests of r²SCAN on 200 measured infrared and Raman lines of 41 crystals, half of the frequencies were within 1.6% and nine in ten within 7%, soft ones worst, but no intensity was compared with a measurement."}, "notes": ["By symmetry, the optical modes are 9Ag + 6Bg, seen in Raman spectra alone; and 7Au + 11Bu, seen in infrared spectra alone.", "Only a few kinds of bond are examined in naming a mode's motion, so it may also stretch others.", "The lines are at their harmonic, transverse frequencies. Stability away from Γ wasn't calculated. Intensities are areas, averaged over directions and for a mole of the formula as it's written. A relative one has the largest as 100, and is null where symmetry forbids the line. Brackets give the direction of the field that is absorbed. Only the main shares of the kinetic energy are given.", "The values leave out spin–orbit coupling.", "The remaining notes are on the crystal's structure and ground state.", "r²SCAN puts Cu's and Ag's filled d levels too high, so such a compound's gap is typically 0.8 to 1.5 eV too narrow, and can close.", "With spin–orbit coupling a gap in r²SCAN is usually too narrow, so it needn't be nearer the real one than the gap without."], "caution": "Some of these results are doubtful; see the notes after them.", "values": {"infrared_active_lines": 18, "strongest_line_cm-1": 914, "its_intensity_km_per_mol": 4157, "total_intensity_km_per_mol": 14131, "highest_polar_longitudinal_frequency_cm-1": 1281, "lines": [{"frequency_cm-1": 42, "symmetry": "Au (∥ b)", "relative_intensity": 0, "raman_active": false, "kinetic_energy": "Ag 77%"}, {"frequency_cm-1": 54, "symmetry": "Bu (⊥ b)", "relative_intensity": 0, "raman_active": false, "kinetic_energy": "Ag 75%"}, {"frequency_cm-1": 55, "symmetry": "Bg", "relative_intensity": null, "raman_active": true, "kinetic_energy": "O 99%", "motion": "turns PO₄ groups"}, {"frequency_cm-1": 124, "symmetry": "Bu (⊥ b)", "relative_intensity": 0, "raman_active": false, "kinetic_energy": "Ag 49%, O 34%, Ta 16%"}, {"frequency_cm-1": 125, "symmetry": "Bg", "relative_intensity": null, "raman_active": true, "kinetic_energy": "O 87%", "motion": "turns PO₄ groups"}, {"frequency_cm-1": 147, "symmetry": "Ag", "relative_intensity": null, "raman_active": true, "kinetic_energy": "O 83%, P 17%"}, {"frequency_cm-1": 153, "symmetry": "Au (∥ b)", "relative_intensity": 1, "raman_active": false, "kinetic_energy": "O 95%", "motion": "turns PO₄ groups"}, {"frequency_cm-1": 205, "symmetry": "Bu (⊥ b)", "relative_intensity": 8, "raman_active": false, "kinetic_energy": "O 47%, Ta 37%"}, {"frequency_cm-1": 222, "symmetry": "Au (∥ b)", "relative_intensity": 0, "raman_active": false, "kinetic_energy": "O 96%", "motion": "turns PO₄ groups"}, {"frequency_cm-1": 231, "symmetry": "Bg", "relative_intensity": null, "raman_active": true, "kinetic_energy": "O 93%"}, {"frequency_cm-1": 240, "symmetry": "Au (∥ b)", "relative_intensity": 20, "raman_active": false, "kinetic_energy": "O 61%, Ta 37%"}, {"frequency_cm-1": 271, "symmetry": "Ag", "relative_intensity": null, "raman_active": true, "kinetic_energy": "O 75%, P 25%", "motion": "shifts PO₄ groups"}, {"frequency_cm-1": 293, "symmetry": "Bu (⊥ b)", "relative_intensity": 15, "raman_active": false, "kinetic_energy": "O 59%, Ta 18%, Ag 16%"}, {"frequency_cm-1": 346, "symmetry": "Bu (⊥ b)", "relative_intensity": 9, "raman_active": false, "kinetic_energy": "O 59%, Ta 34%"}, {"frequency_cm-1": 368, "symmetry": "Ag", "relative_intensity": null, "raman_active": true, "kinetic_energy": "O 80%, P 20%"}, {"frequency_cm-1": 389, "symmetry": "Au (∥ b)", "relative_intensity": 9, "raman_active": false, "kinetic_energy": "O 96%", "motion": "bends PO₄ groups"}, {"frequency_cm-1": 424, "symmetry": "Bu (⊥ b)", "relative_intensity": 6, "raman_active": false, "kinetic_energy": "O 94%", "motion": "bends PO₄ groups"}, {"frequency_cm-1": 429, "symmetry": "Ag", "relative_intensity": null, "raman_active": true, "kinetic_energy": "O 99%", "motion": "bends PO₄ groups"}, {"frequency_cm-1": 447, "symmetry": "Bg", "relative_intensity": null, "raman_active": true, "kinetic_energy": "O 100%", "motion": "bends PO₄ groups"}, {"frequency_cm-1": 517, "symmetry": "Bu (⊥ b)", "relative_intensity": 5, "raman_active": false, "kinetic_energy": "O 60%, P 37%", "motion": "bends PO₄ groups"}, {"frequency_cm-1": 540, "symmetry": "Ag", "relative_intensity": null, "raman_active": true, "kinetic_energy": "O 69%, P 31%", "motion": "bends PO₄ groups"}, {"frequency_cm-1": 580, "symmetry": "Bg", "relative_intensity": null, "raman_active": true, "kinetic_energy": "O 51%, P 49%", "motion": "bends PO₄ groups"}, {"frequency_cm-1": 588, "symmetry": "Au (∥ b)", "relative_intensity": 0, "raman_active": false, "kinetic_energy": "O 54%, P 41%", "motion": "bends PO₄ groups"}, {"frequency_cm-1": 633, "symmetry": "Bu (⊥ b)", "relative_intensity": 5, "raman_active": false, "kinetic_energy": "O 55%, P 41%", "motion": "bends PO₄ groups"}, {"frequency_cm-1": 636, "symmetry": "Ag", "relative_intensity": null, "raman_active": true, "kinetic_energy": "O 61%, P 39%", "motion": "bends PO₄ groups"}, {"frequency_cm-1": 909, "symmetry": "Bu (⊥ b)", "relative_intensity": 95, "raman_active": false, "kinetic_energy": "O 70%, P 30%", "motion": "stretches P–O antisymmetrically"}, {"frequency_cm-1": 914, "symmetry": "Au (∥ b)", "relative_intensity": 100, "raman_active": false, "kinetic_energy": "O 64%, P 36%", "motion": "stretches P–O antisymmetrically"}, {"frequency_cm-1": 941, "symmetry": "Bg", "relative_intensity": null, "raman_active": true, "kinetic_energy": "O 71%, P 29%", "motion": "stretches P–O antisymmetrically"}, {"frequency_cm-1": 947, "symmetry": "Ag", "relative_intensity": null, "raman_active": true, "kinetic_energy": "O 74%, P 26%", "motion": "stretches P–O antisymmetrically"}, {"frequency_cm-1": 1041, "symmetry": "Bu (⊥ b)", "relative_intensity": 22, "raman_active": false, "kinetic_energy": "O 96%", "motion": "stretches P–O"}, {"frequency_cm-1": 1099, "symmetry": "Ag", "relative_intensity": null, "raman_active": true, "kinetic_energy": "O 100%", "motion": "stretches P–O symmetrically"}, {"frequency_cm-1": 1198, "symmetry": "Bu (⊥ b)", "relative_intensity": 42, "raman_active": false, "kinetic_energy": "O 62%, P 38%", "motion": "stretches P–O antisymmetrically"}, {"frequency_cm-1": 1267, "symmetry": "Ag", "relative_intensity": null, "raman_active": true, "kinetic_energy": "O 59%, P 41%", "motion": "stretches P–O antisymmetrically"}]}, "structure": {"cell": {"a": 8.653, "b": 5.262, "c": 8.106, "beta": 99.32}, "sites": [["Ag", "2a", 0, 0, 0], ["Ta", "2c", 0, 0, 0.5], ["P", "4i", 0.3159, 0, 0.2907], ["O", "4i", 0.1984, 0, 0.417], ["O", "4i", 0.239, 0, 0.1135], ["O", "8j", 0.0778, 0.2643, 0.6653]], "relaxed_in": "r²SCAN", "starting_structure": "a calculated one from the Alexandria database"}, "ground_state": {"method": "r²SCAN", "program": "dft", "energy_above_hull_meV_per_atom": 13, "magnetic_order": "none"}, "notes_on_the_results": {"notes": ["The second strongest line, at 909 cm⁻¹, is 95% as strong as the strongest, so a small error could make them change places.", "The Born charges, as means over directions and each element's atoms, are 1.11 for Ag, 6.58 for Ta, 4.48 for P and −2.08 for O. A line's dipole needn't follow from the mean Born charges, since their principal values run from 0.60 to 1.71 for Ag and from −4.58 to −0.99 for O."]}, "run_times": {"this_property": ["r²SCAN DFPT Γ-point phonons, permittivity and Born charges with their ground state (12 atoms, 96 k-points, further k-points of its own for the field's response): 31 s on 16 vCPUs (AMD EPYC)."]}}